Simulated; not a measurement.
{"formula": "LaZnB5O10", "space_group": "P2_1/c", "property": "Bader charges", "method": {"name": "r²SCAN, with Bader's analysis of the density", "program": "our DFT code", "known_error": "In our tests on over 100 crystals, our DFT code's and VASP's mean charges of an element differed by 0.01 e in the median, and by about 0.3 e at most, in perchlorates, where our DFT code's match a calculation with all the electrons."}, "notes": ["Sites are numbered by element in the order of the structure's list, and are given only where an element's atoms differ by 0.05 e or more.", "A Bader charge is not an oxidation state: in a salt it's usually smaller, and in an alloy it also counts how the atoms share the space.", "Our own script averages the atoms' charges, and gives any maximum of the density on a bond between two like atoms of a non-metal or metalloid to those atoms.", "The remaining notes are on the crystal's structure and ground state.", "The gap in r²SCAN is typically 20 to 30% too narrow, by our tests."], "values": {"mean_charges_e": {"La": 2.28, "Zn": 1.43, "B": 2.43, "O": -1.59}, "charges_of_unlike_sites_e": {"O1": -1.62, "O2": -1.59, "O3": -1.54, "O4": -1.59, "O5": -1.6, "O6": -1.62, "O7": -1.59, "O8": -1.62, "O9": -1.51, "O10": -1.59}, "mean_basin_volumes_Å3": {"La": 17.2, "Zn": 9.5, "B": 1.3, "O": 12.6}}, "structure": {"cell": {"a": 8.783, "b": 7.61, "c": 12.674, "beta": 131.26}, "sites": [["La", "4e", 0.0537, 0.1842, 0.2348], ["Zn", "4e", 0.4903, 0.5877, 0.8802], ["B", "4e", 0.0957, 0.6728, 0.6103], ["B", "4e", 0.1576, 0.5945, 0.0071], ["B", "4e", 0.2683, 0.0345, 0.0521], ["B", "4e", 0.3559, 0.5832, 0.2671], ["B", "4e", 0.4888, 0.1847, 0.9156], ["O", "4e", 0.0306, 0.7202, 0.9916], ["O", "4e", 0.085, 0.108, 0.9152], ["O", "4e", 0.1207, 0.5391, 0.8915], ["O", "4e", 0.2146, 0.7195, 0.2397], ["O", "4e", 0.2281, 0.5224, 0.6433], ["O", "4e", 0.3184, 0.6253, 0.5098], ["O", "4e", 0.3221, 0.5373, 0.1384], ["O", "4e", 0.3273, 0.0805, 0.8136], ["O", "4e", 0.4389, 0.1531, 0.4328], ["O", "4e", 0.44, 0.1545, 0.1276]], "relaxed_in": "r²SCAN", "starting_structure": "a measured one from the Crystallography Open Database"}, "ground_state": {"method": "r²SCAN", "program": "our DFT code", "energy_above_hull_meV_per_atom": 0, "magnetic_order": "none"}, "run_times": {"this_property": ["Our DFT code, r²SCAN single point with Bader charges (68 atoms, 75 k-points): 64 s on 16 vCPUs (AMD EPYC)."]}}